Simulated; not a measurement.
{"step": "SiHBr* → SiBr* + H*", "face": "TiSi(210)", "about": "Part of a network of reactions for the thermal atomic layer deposition of TiSi on itself. The slab was cut from the crystal at rev-vdW-DF2's lattice (a = 6.520, b = 3.632, c = 4.994 Å), and is 8.2 Å thick, with its lowest 56% of atoms held and Si outermost. In rev-vdW-DF2 it had the lowest surface energy of 38 endings of 9 low-index faces that aren't polar, each in its smallest cell, at chemical potentials midway between those of the film's equilibria with its two neighbouring solids. In rev-vdW-DF2's tests of this slab with Cl, CO and an adatom, a finer k-mesh than the energies' moved an energy of adsorption by up to 0.005 eV (0.3%), a wider cell (where the site was the same) by 0.006 eV (0.4%), and more held layers by 0.03 eV (1.6%), where the percentages are of those energies' mean size.", "method": "Plane-wave PAW DFT in our DFT code. rev-vdW-DF2 made the structures and vibrations, from starts that learned potentials proposed, and r²SCAN+rVV10, optB88-vdW and RPBE are single points on those structures. optB88-vdW is close kin to rev-vdW-DF2, so their agreement shows little, and RPBE has no dispersion, so it binds large fragments too weakly. A star marks what is adsorbed. Each fragment is alone in its cell on a clean face, where a film that grows is crowded and rough. Energies are electronic, with no zero-point energy unless they say so. The slab is Ti32Si32, with its lowest 36 atoms held, in a cell of 0.97 nm² by 25 Å, with a dipole correction. Its k-mesh is 2×2 shifted for structures and 3×3 shifted for energies, which are extrapolated from a Gaussian smearing of 0.2 eV. Each energy had a search for lower electronic states. rev-vdW-DF2's also tested for a magnet, and the other methods have spin only where it found one. Wavenumbers are with the slab held still, so by the reduced mass the stretch of a bond to one of its atoms is too low, by up to about half where that atom is much the lighter. Reactants and products are each at their lowest found, and apart, from runs that aren't among those timed here. Atoms count as bonded within 1.22 times the sum of their covalent radii plus 0.1 Å, and hollows of different stacking aren't told apart.", "search": "The learned potential PET-MAD began 18 scans and 40 guesses with the bonds half made, and refined the lowest, which it also tried at 24 other places. Another learned potential climbed from 32 copies of the lowest tops. DFT tried 4 of the lowest paths, and a lower one may exist. Moves between sites and conformers are taken to be faster than the step. One calculator jumped between all these structures, which is the likely cause of any warning on its trajectory's energy.", "known_errors": ["Against 15 barriers of small molecules on Ru, Rh, Ir and NiAl, derived from measurements (three are those of functionals that match molecular beams, one of them RPBE), the mean absolute error was 0.41 eV (46% of the mean size) in rev-vdW-DF2, 0.50 (55%) in r²SCAN+rVV10, 0.35 (39%) in optB88-vdW and 0.16 (18%) in RPBE. On average rev-vdW-DF2 put the 7 from the gas 0.56 eV (77%) too low, the 5 splittings on the surface 0.29 eV (31%) too low and the 3 recombinations 0.28 eV (22%) too high. In rev-vdW-DF2, 29 differences between them of over 0.2 eV (0.87 on average) were 58% off, and 86% had the right sign. So rev-vdW-DF2 missed our pass mark (0.2 eV and 25%, with differences under 50% off and 85% right in sign). RPBE met it. Trends between faces are barely tested. No measured case had a halogen, a precursor or a large ligand, or was on Mo or a silicide.", "A random 162 steps were searched again on PET-MAD alone, about three times as hard and from another seed. In rev-vdW-DF2 its top was over 0.1 eV lower (about 14% of a typical barrier) in 24, and that much higher in 11. Only 10 of the lower ones were converged saddles that lead to the products, and those were at most 0.5 eV lower.", "As a test of the program alone, VASP made r²SCAN+rVV10 single points on the same structures for 1099 steps of smaller fragments without spin. Its barriers differed from our DFT code's by a mean 0.004 eV (0.6% of their mean size), and by at most 0.03."], "outcome": "The top is a saddle that was converged on DFT's forces, with a negative curvature along its mode. DFT relaxations from its two sides gave the structures before and after it. Those could stop at 0.05 eV/Å, so either may be a shelf and no true minimum.", "top_above_the_reactants_eV": {"rev-vdW-DF2": 0.48, "r²SCAN+rVV10": 0.54, "optB88-vdW": 0.48, "RPBE": 0.45, "range": "0.09 eV, 18% of their mean size (0.06 eV without RPBE)"}, "reaction_energy_eV": {"rev-vdW-DF2": 0.22, "r²SCAN+rVV10": 0.25, "optB88-vdW": 0.2, "RPBE": 0.21, "range": "0.05 eV, 23% of their mean size (0.05 eV without RPBE)", "signs": "agree"}, "rates": {"about": "By transition-state theory, at kT/h over the highest in free energy of the top and the two sides, with no tunnelling, diffusion or count of equivalent paths. Where two fragments meet, a constant is per site, and is to be multiplied by both coverages. The adsorbate's atoms vibrate harmonically on a rigid slab, with imaginary modes and those under 50 cm⁻¹ raised to that, which understates the entropy of what is loosely bound.", "°C": [200, 300, 400], "forward": {"rev-vdW-DF2_zero_point_change_to_the_top_eV": -0.09, "rev-vdW-DF2_prefactor_over_the_top_at_300_°C_per_s": "1.2e+13", "log10_rate_constant_per_s": {"rev-vdW-DF2": [8.9, 9.7, 10.3], "r²SCAN+rVV10": [8.2, 9.1, 9.8], "optB88-vdW": [8.9, 9.7, 10.3], "RPBE": [9.1, 9.9, 10.4], "range": [0.9, 0.8, 0.6], "range_without_RPBE": [0.7, 0.6, 0.5]}}, "backward": {"rev-vdW-DF2_zero_point_change_to_the_top_eV": -0.06, "rev-vdW-DF2_prefactor_over_the_top_at_300_°C_per_s": "1.2e+13", "log10_rate_constant_per_s": {"rev-vdW-DF2": [10.9, 11.4, 11.7], "r²SCAN+rVV10": [10.6, 11.1, 11.4], "optB88-vdW": [10.8, 11.3, 11.6], "RPBE": [11.1, 11.5, 11.8], "range": [0.5, 0.4, 0.4], "range_without_RPBE": [0.3, 0.3, 0.3]}}}, "in_rev-vdW-DF2": {"apart": {"SiHBr*": "Si to 1 Si and 2 Ti; H to 1 Ti; Br to 1 Ti", "H*": "H to 1 Si and 2 Ti", "SiBr*": "Si to 1 Si and 2 Ti; Br to 1 Ti"}, "along_the_path": {"before": {"eV_against_the_top_on_the_structures_mesh": -0.27, "parting_Si1–H2_Å": 1.6, "bonded": "Si to 1 Si and 1 Ti; H to 1 Ti; Br to 1 Ti"}, "top": {"eV_against_the_top_on_the_structures_mesh": 0.0, "parting_Si1–H2_Å": 2.1, "bonded": "Si to 1 Si and 2 Ti; H to 1 Ti; Br to 1 Ti"}, "after": {"eV_against_the_top_on_the_structures_mesh": -0.14, "parting_Si1–H2_Å": 2.73, "bonded": "Si to 1 Si and 2 Ti; H to 1 Si and 2 Ti; Br to 1 Ti"}}, "at_the_top": {"bonds_to_the_slab_Å": {"Si1–Si(s)": [2.42], "Si1–Ti(s)": [2.6, 3.11], "H2–Ti(s)": [1.84], "Br3–Ti(s)": [2.56]}, "own_bonds_Å": {"Si1–Br3": 2.48}, "bader_charge_e": -0.7, "bader_charges_e": {"Si1": 0.25, "H2": -0.39, "Br3": -0.56}, "work_function_eV": {"clean": 4.59, "with_it": 4.71}, "d_band_centre_of_the_bonded_atoms_when_clean_eV": 1.05, "largest_move_of_a_slab_atom_Å": 0.17, "wavenumbers_cm-1": "705i 52 76 129 184 219 264 401 1352", "structure_Å": "Si1 0.00 0.00 1.60; H2 -1.59 1.02 0.70; Br3 -1.51 -1.86 2.25; Ti(s) -0.52 0.88 -0.79; Ti(s) -1.11 -2.24 -0.25; Si(s) 1.31 -1.29 0.04"}}, "run_times": ["a search for a fragment's poses with the learned potential PET-MAD (67 atoms): 121 s on 16 vCPUs (Intel Xeon).", "a search for a step's saddles with the learned potential PET-MAD (67 atoms): 559 s on 16 vCPUs (AMD EPYC).", "rev-vdW-DF2 search for a saddle and its ends in our DFT code, with the learned potential PET-MAD choosing the steps, 2 runs (67 atoms): 126 to 451 s each on 16 vCPUs (AMD EPYC, Intel Xeon).", "rev-vdW-DF2 relaxation of a slab in our DFT code (64 atoms): 52 s on 16 vCPUs (Intel Xeon).", "rev-vdW-DF2 single point on a slab in our DFT code, with a search for lower electronic states, 3 runs (64 to 67 atoms): 60 to 274 s each on 16 vCPUs (AMD EPYC, Intel Xeon).", "r²SCAN+rVV10 single point on a slab in our DFT code, with a search for lower electronic states, 2 runs (64 to 67 atoms): 145 to 346 s each on 16 vCPUs (AMD EPYC, Intel Xeon).", "optB88-vdW single point on a slab in our DFT code, with a search for lower electronic states, 2 runs (64 to 67 atoms): 60 to 72 s each on 16 vCPUs (Intel Xeon).", "RPBE single point on a slab in our DFT code, with a search for lower electronic states, 2 runs (64 to 67 atoms): 21 to 32 s each on 16 vCPUs (AMD EPYC, Intel Xeon).", "searches for saddles and their ends with a learned potential, and not DFT (67 atoms): 14 s on one shared H100.", "rev-vdW-DF2 force constants of an adsorbate by finite differences in our DFT code (67 atoms): 197 s on 16 vCPUs (Intel Xeon)."]}